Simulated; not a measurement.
{"formula": "C18H14BrNO2S", "space_group": "P-1", "property": "spin–orbit splittings at the band edges", "method": {"name": "r²SCAN with spin–orbit coupling", "program": "dft", "known_error": "In our tests on 11 semiconductors with no atom heavier than tellurium, r²SCAN's split-off energies were typically 5% under the measured ones (in Carrier and Wei, arXiv:cond-mat/0403409), while its gaps are usually too narrow, and its spin splittings have had only one test against measurement (Sakano et al., arXiv:1205.3005)."}, "notes": ["The bands, and so the gap, were made self-consistent with spin–orbit coupling, with no atom moved.", "The crystal has an inversion, which with time reversal keeps every level twofold, so no band's spins are split.", "Coordinates of k are in the reciprocal axes of the conventional cell.", "The remaining notes are on the crystal's structure and ground state.", "In a crystal of molecules, the gap in r²SCAN+rVV10 was typically 35 to 45% narrower than by G₀W₀ in our tests."], "structure": {"cell": {"a": 9.557, "b": 9.039, "c": 9.617, "alpha": 99.44, "beta": 110.13, "gamma": 92.61}, "sites": [["C", "2i", 0.0308, 0.2376, 0.4242], ["C", "2i", 0.0526, 0.2131, 0.2825], ["C", "2i", 0.1047, 0.8409, 0.3324], ["C", "2i", 0.1102, 0.8248, 0.5909], ["C", "2i", 0.1119, 0.4948, 0.9063], ["C", "2i", 0.1475, 0.3133, 0.5686], ["C", "2i", 0.1841, 0.2669, 0.2503], ["C", "2i", 0.1769, 0.843, 0.2299], ["C", "2i", 0.1947, 0.4883, 0.7982], ["C", "2i", 0.1845, 0.8303, 0.482], ["C", "2i", 0.2145, 0.1836, 0.1298], ["C", "2i", 0.2746, 0.4017, 0.3299], ["C", "2i", 0.3308, 0.8375, 0.2791], ["C", "2i", 0.3328, 0.2332, 0.0907], ["C", "2i", 0.3401, 0.8265, 0.528], ["C", "2i", 0.394, 0.45, 0.2912], ["C", "2i", 0.423, 0.3663, 0.1712], ["C", "2i", 0.4144, 0.8307, 0.4274], ["H", "2i", -0.0149, 0.8487, 0.2953], ["H", "2i", 0.0082, 0.546, 0.8654], ["H", "2i", 0.0856, 0.3826, 0.9242], ["H", "2i", 0.1145, 0.8485, 0.1133], ["H", "2i", 0.144, 0.0802, 0.0663], ["H", "2i", 0.1827, 0.5624, 1.0152], ["H", "2i", 0.2307, 0.6009, 0.7872], ["H", "2i", 0.2505, 0.4715, 0.4201], ["H", "2i", 0.2919, 0.4255, 0.8304], ["H", "2i", 0.3538, 0.1677, -0.0036], ["H", "2i", 0.4044, 0.817, 0.6431], ["H", "2i", 0.4639, 0.5541, 0.3534], ["H", "2i", 0.4657, 0.1742, 0.5373], ["H", "2i", 0.5146, 0.4056, 0.1398], ["O", "2i", 0.0931, 0.4142, 0.6488], ["O", "2i", 0.2767, 0.2852, 0.6079], ["N", "2i", 0.0634, 0.8623, 0.8332], ["S", "2i", 0.1994, 0.909, 0.7761], ["Br", "2i", 0.4298, 0.838, 0.1385]], "relaxed_in": "r²SCAN+rVV10", "starting_structure": "a measured one from the Crystallography Open Database"}, "values": {"r²SCAN_gap_without_the_coupling_eV": 3.22, "r²SCAN_gap_with_the_coupling_eV": 3.21, "valence_top_at": "near k = (0.35, −0.2, 0.34)", "conduction_bottom_at": "zone-boundary point k = (0.5, 0.5, −0.5)", "valence_spin_splitting_meV": 0, "valence_spin_splitting_coefficient_α_eV_Å": 0, "conduction_spin_splitting_meV": 0, "conduction_spin_splitting_coefficient_α_eV_Å": 0}, "ground_state": {"method": "r²SCAN+rVV10", "program": "dft", "energy_above_hull_meV_per_atom": 239, "magnetic_order": "none"}, "notes_on_the_results": {"notes": ["Without the coupling, neither edge is a threefold level that lies clear of the other bands, so no split-off energy is given.", "The remaining notes are on the crystal's structure and ground state.", "Its volume ends 7% smaller than in the measured structure from which it began. The calculation leaves out thermal and zero-point expansion."]}, "run_times": {"this_property": ["r²SCAN single point, 2 runs (74 atoms): 17 s (18 k-points) and 66 s (60 k-points) on 16 vCPUs (Intel Xeon).", "r²SCAN single point with band energies, 3 runs (74 atoms, 18 k-points): from 27 s (bands at 39 k-points) to 99 s (bands at 78 k-points) on 16 vCPUs (Intel Xeon), summing to 2.8 min.", "r²SCAN+SOC single point with band energies (74 atoms, 18 k-points, with a search for the band edges over many further k-points): 56 s on 16 vCPUs (Intel Xeon).", "Together these used 82 vCPU-minutes."]}}